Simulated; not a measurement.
{"formula": "Bi3AuSe2", "space_group": "P-3m1", "property": "plasma frequency and Fermi velocity", "method": {"name": "r²SCAN+rVV10", "program": "The DFT code and BoltzTraP2 26.3.1", "known_error": "In our tests on 28 metals, its plasma frequencies missed the measured ones by 13% in the median and were mostly too high, most of all in the magnets Fe and FeSn, at 1.7 and 2.6 times the measured."}, "notes": ["BoltzTraP2 interpolated the bands from 486 irreducible k-points. The sums over the Fermi surface are at 300 K, without spin–orbit coupling. The plasma frequency is Drude's, unscreened. All electrons are taken to have one mean free path λ, which isn't calculated. Correlations that make electrons heavier are left out."], "caution": "The crystal's structure or ground state is in some doubt; see the notes after the results.", "structure": {"cell": {"a": 4.134, "c": 22.514}, "sites": [["Bi", "2c", 0, 0, 0.1307], ["Bi", "2d", "1/3", "2/3", 0.3057], ["Bi", "2d", "1/3", "2/3", 0.5546], ["Au", "2c", 0, 0, 0.3762], ["Se", "2d", "1/3", "2/3", 0.0607], ["Se", "2d", "1/3", "2/3", 0.7842]], "relaxed_in": "r²SCAN+rVV10", "starting_structure": "a calculated one, made by putting other elements into a structure from the Materials Project or the Crystallography Open Database and relaxing it with the learned potential PET-OMat"}, "values": {"plasma_frequency_eV": 3.15, "rms_fermi_velocity_1e5_m_per_s": 5.11, "resistivity_times_mean_free_path_1e-16_ohm_m2": 27.2, "lowest_plasma_frequency_eV": 1.51, "highest_plasma_frequency_eV": 3.71, "resistivity_times_mean_free_path_along_best_axis_1e-16_ohm_m2": 20.2, "resistivity_times_mean_free_path_along_worst_axis_1e-16_ohm_m2": 86.9}, "ground_state": {"method": "r²SCAN+rVV10", "program": "dft", "energy_above_hull_meV_per_atom": 43, "magnetic_order": "none"}, "notes_on_the_results": {"notes": ["The plasma frequency is 3.71 eV in the ab plane and 1.51 along c, with a root mean square of 3.15. On their own k-mesh, these sums have 0.40 states per eV and atom at the Fermi level.", "The resistivity times λ is 20.2 × 10⁻¹⁶ Ω m² in the ab plane and 86.9 along c, with a harmonic mean of 27.2.", "The remaining notes are on the crystal's structure and ground state.", "The crystal's relaxation moved far from the starting structure.", "Spin–orbit coupling takes the ground state's density of states at the Fermi level from 0.40 to 0.52 per eV per atom."]}, "run_times": {"this_property": ["r²SCAN+rVV10 single point with band energies, 7 runs (12 atoms, 200 k-points): from 9 s (bands at 76 k-points) to 81 s (bands at 320 k-points) on 16 vCPUs, summing to 4.2 min.", "BoltzTraP2, band interpolation and Boltzmann transport, 4 runs (12 atoms, 7 bands): from 3 s (32 irreducible k-points) to 5 s (486 irreducible k-points) on 4 vCPUs (Intel Xeon), summing to 15 s.", "Together these used 69 vCPU-minutes."]}}